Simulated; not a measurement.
{"formula": "Ba2LaCu3O7", "space_group": "P4mm", "property": "Bader charges", "method": {"name": "r²SCAN, with Bader's analysis of the density", "program": "our DFT code", "known_error": "In our tests on over 100 crystals, our DFT code's and VASP's mean charges of an element differed by 0.01 e in the median, and by about 0.3 e at most, in perchlorates, where our DFT code's match a calculation with all the electrons."}, "notes": ["Sites are numbered by element in the order of the structure's list, and are given only where an element's atoms differ by 0.05 e or more.", "A Bader charge is not an oxidation state: in a salt it's usually smaller, and in an alloy it also counts how the atoms share the space.", "Our own script averages the atoms' charges, and gives any maximum of the density on a bond between two like atoms of a non-metal or metalloid to those atoms.", "Electrons between the atoms, as in an electride, count as an atom's unless the density has a maximum there.", "The remaining notes are on the crystal's structure and ground state.", "Without a U, r²SCAN can turn an insulating oxide or halide with moments into a metal.", "r²SCAN can give a metal moments that are too large, or that the real one lacks, and can choose the wrong order."], "caution": "The crystal's structure or ground state is in some doubt; see the notes after the results.", "values": {"mean_charges_e": {"Ba": 1.55, "La": 2.11, "Cu": 1.12, "O": -1.22}, "charges_of_unlike_sites_e": {"Ba1": 1.59, "Ba2": 1.52, "Cu1": 1.2, "Cu2": 0.96, "Cu3": 1.19, "O1": -1.18, "O2": -1.2, "O3": -1.26, "O4": -1.23}, "mean_basin_volumes_Å3": {"Ba": 22.2, "La": 17.0, "Cu": 10.6, "O": 12.3}}, "structure": {"cell": {"a": 3.944, "c": 11.549}, "sites": [["Ba", "1a", 0, 0, 0], ["Ba", "1a", 0, 0, 0.3342], ["La", "1a", 0, 0, 0.6643], ["Cu", "1b", 0.5, 0.5, 0.1608], ["Cu", "1b", 0.5, 0.5, 0.5161], ["Cu", "1b", 0.5, 0.5, 0.8201], ["O", "1b", 0.5, 0.5, 0.9909], ["O", "2c", 0.5, 0, 0.184], ["O", "2c", 0.5, 0, 0.5202], ["O", "2c", 0.5, 0, 0.7917]], "relaxed_in": "r²SCAN", "starting_structure": "a calculated one from the Materials Project"}, "ground_state": {"method": "r²SCAN", "program": "our DFT code", "energy_above_hull_meV_per_atom": 52, "magnetic_order": "antiferromagnetic"}, "notes_on_the_results": {"notes": ["The remaining notes are on the crystal's structure and ground state.", "Another structure of this formula, one from the Materials Project in space group Pmmm, lies 46 meV per atom below the crystal."]}, "run_times": {"this_property": ["Our DFT code, r²SCAN single point with Bader charges (26 atoms, 294 k-points, spin-polarised): 2.3 min on 16 vCPUs (Intel Xeon)."]}}